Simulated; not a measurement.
{"formula": "ZrPd14Au", "space_group": "P4/mmm", "property": "Bader charges", "method": {"name": "r²SCAN, with Bader's analysis of the density", "program": "our DFT code", "known_error": "In our tests on over 100 crystals, our DFT code's and VASP's mean charges of an element differed by 0.01 e in the median, and by about 0.3 e at most, in perchlorates, where our DFT code's match a calculation with all the electrons."}, "notes": ["Sites are numbered by element in the order of the structure's list, and are given only where an element's atoms differ by 0.05 e or more.", "A Bader charge is not an oxidation state: in a salt it's usually smaller, and in an alloy it also counts how the atoms share the space.", "Our own script averages the atoms' charges, and gives any maximum of the density on a bond between two like atoms of a non-metal or metalloid to those atoms.", "Electrons between the atoms, as in an electride, count as an atom's unless the density has a maximum there.", "The values leave out spin–orbit coupling."], "values": {"mean_charges_e": {"Zr": 1.83, "Pd": -0.12, "Au": -0.16}, "charges_of_unlike_sites_e": {"Pd1": -0.01, "Pd2": -0.05, "Pd3": -0.04, "Pd4": -0.21, "Pd5": -0.14}, "mean_basin_volumes_Å3": {"Zr": 12.1, "Pd": 15.5, "Au": 17.0}}, "structure": {"cell": {"a": 5.593, "c": 7.856}, "sites": [["Zr", "1a", 0, 0, 0], ["Pd", "1b", 0, 0, 0.5], ["Pd", "1d", 0.5, 0.5, 0.5], ["Pd", "2e", 0, 0.5, 0.5], ["Pd", "2f", 0, 0.5, 0], ["Pd", "8r", 0.2479, 0.2479, 0.2506], ["Au", "1c", 0.5, 0.5, 0]], "relaxed_in": "r²SCAN", "starting_structure": "a calculated one from the Alexandria database"}, "ground_state": {"method": "r²SCAN", "program": "our DFT code", "energy_above_hull_meV_per_atom": 16, "magnetic_order": "none"}, "run_times": {"this_property": ["Our DFT code, r²SCAN single point with Bader charges (16 atoms, 864 k-points): 54 s on 16 vCPUs (Intel Xeon)."]}}